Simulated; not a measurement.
{"formula": "AgBr", "space_group": "Fm-3m", "property": "the cohesive energy", "method": {"name": "diffusion Monte Carlo on cohesion, starting from the crystal as relaxed in r²SCAN", "program": "QMCPACK 4.4.0; Quantum ESPRESSO 7.5", "as_run": ["QMCPACK calculated the energy by diffusion Monte Carlo, with the nodes of LDA's orbitals, for the structure that r²SCAN relaxed, and moved no atom."], "by_quantity": ["cohesive energy: diffusion Monte Carlo"], "in_general": "Fixed-node diffusion Monte Carlo on LDA's orbitals with ccECP pseudopotentials, extrapolated from two supercells and two time steps, without vibrations or spin–orbit coupling. In our tests this set-up missed twelve simple crystals' measurements without zero-point energy (Goldzak et al., 2022) by 0.05 eV per atom on average and 0.12 at most. r²SCAN's average was 0.06. This set-up missed some compounds of Ti or later groups' metals by up to 0.8. Quantum ESPRESSO gives the crystal's orbitals and size corrections, and QMCPACK its energy. The free atoms are QMCPACK's on PySCF's orbitals, or PySCF's alone for H, Li, Be, Na and Mg. Our own scripts extrapolate the energies.", "caveats": ["In our tests, compounds of Cu, Ag and Au were bound too weakly, by up to 0.6 eV for each such atom, so the cohesive energy of AgBr may be up to 0.30 eV per atom too low, beyond its error.", "Spin–orbit coupling, which is left out, lowers the free atoms by about 0.08 eV per atom, by measured or calculated levels, so the cohesive energy of AgBr is too high by up to about that much, here and in a functional alike.", "The error is that of the walks' statistics and of the extrapolation from two supercells to an endless crystal, with an allowance for the fixed nodes and the pseudopotentials. That allowance, 0.06 eV per atom, mostly cancels between two forms of one formula. But a run scatters by about 0.02, or about its statistical error where that is larger, and such scatter doesn't cancel."]}, "notes": ["QMCPACK calculated the energy by diffusion Monte Carlo, with the nodes of LDA's orbitals, for the structure that r²SCAN relaxed, and moved no atom.", "The error is that of the walks' statistics and of the extrapolation from two supercells to an endless crystal, with an allowance for the fixed nodes and the pseudopotentials. That allowance, 0.06 eV per atom, mostly cancels between two forms of one formula. But a run scatters by about 0.02, or about its statistical error where that is larger, and such scatter doesn't cancel. The statistical error is a chosen aim, which longer walks would lower."], "caution": "Some of these results are doubtful; see the notes after them.", "structure": {"cell": {"a": 5.785}, "sites": [["Ag", "4a", 0, 0, 0], ["Br", "4b", 0.5, 0.5, 0.5]], "relaxed_in": "r²SCAN", "starting_structure": "a measured one from the Crystallography Open Database"}, "values": {"cohesive_energy_by_diffusion_Monte_Carlo_in_eV_per_atom": 2.58, "correction_by_diffusion_Monte_Carlo_to_the_cohesive_energy_in_eV_per_atom": null}, "notes_on_the_results": {"notes": ["Cohesive energy by diffusion Monte Carlo: 2.58 ± 0.08 eV per atom, from free atoms with the same pseudopotentials, without zero-point motion.", "r²SCAN itself gives 2.56 eV per atom. The difference, 0.02, doesn't count as a correction, since this set-up may have a larger error for such a compound.", "The walks were in supercells of 4 and 18 atoms at a time step of 0.025 Ha⁻¹, and in the smaller at 0.05 too. Their cohesive energies were first corrected in LDA, by +0.225 and +0.003 eV per atom for their k-points, and by −1.741 and −0.387 for their size, after Kwee, Zhang and Krakauer (2008). The extrapolation to an endless crystal then changes the larger's by +0.033, and that to no time step by −0.051. The walks' statistics alone give an error of 0.035. In our tests, compounds of Cu, Ag and Au were bound too weakly, by up to 0.6 eV for each such atom, so the cohesive energy of AgBr may be up to 0.30 eV per atom too low, beyond its error. Spin–orbit coupling, which is left out, lowers the free atoms by about 0.08 eV per atom, by measured or calculated levels, so the cohesive energy of AgBr is too high by up to about that much, here and in a functional alike."], "on_the_method": {"uncertainty_of_the_calculation": {"cohesive energy": "0.08 eV per atom"}}}, "run_times": {"this_calculation": ["Quantum ESPRESSO, LDA ground states without and with the KZK finite-size correction (2 atoms, 288 k-points, 520 Ry cutoff): 3.4 min on 16 vCPUs (AMD EPYC)."]}}